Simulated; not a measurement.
{"formula": "DyPd2Si2", "space_group": "I4/mmm", "property": "surface energy and work function", "of": {"face": "(0 0 1)", "terminations": ["Dy, with Si at 1.16 Å beneath it as cut", "Si, with 2 Pd at 1.32 Å beneath it as cut"]}, "method": {"name": "r²SCAN on a slab", "program": "our DFT code", "known_error": "In our r²SCAN tests, work functions were 0.2 eV too low on average and up to 0.7 (37 faces of 16 crystals), and five elements' mean surface energies within 21% of measurement; compounds' are untested."}, "notes": ["The surface stress is rough: in our test on one face of a metal, it went from 0.8 to 1.9 N/m with the mesh and the thickness.", "The cut breaks 23.5 Dy–Pd (3.22 Å), 23.5 Dy–Si (3.14 Å) and 5.9 Si–Si (2.32 Å) bonds per nm², for the two new faces together.", "The slab's two sides differ, so its energy and stress are their means, and any pair of numbers is in the order of the terminations.", "The slab is bare and stoichiometric. A learned potential (PET-OMat) chose its cut and starting positions, from which r²SCAN relaxed it, with its middle held. A reconstruction may have been missed, and no other thickness was tried.", "The remaining notes are on the crystal's structure and ground state.", "Dy is calculated as trivalent, with its 4f electrons held in the core, so their moment and levels are left out. Its PAW file is pslibrary's, regenerated with an added f projector that was set by agreement with VASP."], "caution": "The crystal's structure or ground state is in some doubt; see the notes after the results.", "structure": {"cell": {"a": 4.129, "c": 9.902}, "sites": [["Dy", "2a", 0, 0, 0], ["Pd", "4d", 0, 0.5, 0.25], ["Si", "4e", 0, 0, 0.3831]], "relaxed_in": "r²SCAN", "starting_structure": "a calculated one from the Materials Project", "slab": {"atoms": 15, "thickness_A": 14.9, "surface_cell": {"a": 4.13, "b": 4.13, "gamma": 90.0}}}, "values": {"mean_surface_energy_J_per_m2": 1.8, "work_function_eV": [2.9, 4.6], "mean_tensile_surface_stress_averaged_over_directions_N_per_m": 0.2, "outer_atoms_move_out_from_slab_middle_A": [{"Dy": -0.32}, {"Si": -0.15}]}, "ground_state": {"method": "r²SCAN", "program": "our DFT code", "energy_above_hull_meV_per_atom": 0, "magnetic_order_without_4f_moments": "none"}, "notes_on_the_results": {"notes": ["Another cut of this face gives 1.65 J/m², as the mean of its two sides.", "Another cut of this face gives 1.87 J/m².", "The remaining notes are on the crystal's structure and ground state.", "Learned potentials relaxed some other structures of this formula and put them higher, and DFT didn't calculate them, so one may still be lower."]}, "run_times": {"this_property": ["The learned potential PET-OMat, first guess at the structure, which DFT may not use (5 atoms): 12 s on 4 vCPUs (AMD EPYC).", "The learned potential PET-OMat, screening and relaxations of candidate slabs, 4 runs (at most 112 atoms): from 30 s (1 face) to 2.5 min (12 faces) on 16 vCPUs (AMD EPYC), summing to 4.5 min.", "Our DFT code, r²SCAN relaxation in a fixed cell, 6 runs (cell with vacuum): from 11 s (15 atoms, 81 k-points, 4 steps) to 90 s (30 atoms, 45 k-points, 5 steps) on 16 vCPUs, summing to 5.3 min.", "Our DFT code, r²SCAN single point, 8 runs: from 22 s (10 atoms, 1,372 k-points) to 74 s (40 atoms, 84 k-points, cell with vacuum) on 16 vCPUs (AMD EPYC), summing to 6.4 min.", "Our DFT code, r²SCAN single point, 4 runs: from 18 s (5 atoms, 14×14×14 k-mesh) to 67 s (5 atoms, 2,548 k-points) on 4 vCPUs (AMD EPYC), summing to 3.1 min.", "Together these used 4.6 vCPU-hours.", "These runs were for 6 cuts of its faces together."]}}